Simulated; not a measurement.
{"formula": "La3AuIn2", "space_group": "P4/mmm", "property": "optical response and colour of a metal", "method": {"name": "r²SCAN", "program": "dft", "known_error": "In our tests on 21 metals, its reflectance near 633 nm missed the measured one by 4 percentage points in the median, but by 19 to 28 in copper, TiN and AuAl₂, and in an earlier test by 38 in VN."}, "notes": ["The spectrum is that of independent particles, without local fields or spin–orbit coupling. The free electrons' damping isn't calculated, but taken as 0.1 eV. The transitions between bands are smeared by 0.1 eV, and their lifetimes, which would smooth peaks and dips, are left out.", "A reflectance is a flat surface's at normal incidence, and the colour is that of its mirror reflection in daylight. They and ε are means over polarisations. The film is free-standing and has that mean ε, and the sunlight is AM1.5G. The sphere is far smaller than the wavelength, and a value for a range is a mean over photon energy. The dip is the lowest clear local minimum from 390 to 750 nm, and its place is only rough.", "These are the figures of the magnetic order that is given, and can change much with that order. The plasma energy and colour can be far off if the moments are false. r²SCAN misplaces the f levels of La, so the transitions from or to them are unreliable.", "The lowest plasmon is taken as the first energy at which ε₁ rises through zero with an ε₂ under 2, or under 5 if that zero is sharp. The strongest peak of energy loss can lie far higher. Over 8 eV ε₁ often grazes zero, so the plasmon can be many eV wide, and another zero could have counted. Its energy hasn't been tested against measurement."], "caution": "The crystal's structure or ground state is in some doubt; see the notes after the results.", "values": {"unscreened_plasma_energy_of_free_electrons_eV": 3.8, "least_unscreened_plasma_energy_over_polarisations_eV": 3.7, "polarisation_of_plasmon_and_onset": "none, as they are those of the mean ε", "lowest_plasmon_eV": 11.51, "interband_onset_eV": null, "reflectance_percent": {"450 nm": 56, "550 nm": 61, "633 nm": 62, "650 nm": 61}, "permittivity_at_633_nm": {"ε1": -6.3, "ε2": 24}, "dip_in_reflectance": {"wavelength_nm": 720, "reflectance_percent": 58}, "interband_ε2": {"0.5 eV": 37, "0.75 eV": 34, "1 eV": 41, "1.25 eV": 34, "1.5 eV": 25, "2 eV": 22, "3 eV": 8.6, "5 eV": 7.0}, "plasmonic_quality_−ε1/ε2_at_633_nm": 0.27, "colour_CIELAB": {"L*": 82, "a*": 0, "b*": 5, "C*": 5}, "sunlight_absorbed_by_an_opaque_piece_percent": 39, "daylight_through_a_10_nm_film_percent": 25, "width_of_hyperbolic_range_eV": 0.0, "absorption_of_a_small_sphere_in_water_um2_per_um3": {"400 to 700 nm": 20, "700 to 1350 nm": 5.1}, "mean_interband_ε2_from_800_to_2500_nm": 34}, "structure": {"cell": {"a": 3.74, "c": 12.656}, "sites": [["La", "1a", 0, 0, 0], ["La", "2g", 0, 0, 0.3492], ["Au", "1d", 0.5, 0.5, 0.5], ["In", "2h", 0.5, 0.5, 0.1754]], "relaxed_in": "r²SCAN", "starting_structure": "a calculated one from the Alexandria database"}, "ground_state": {"method": "r²SCAN", "program": "dft", "energy_above_hull_meV_per_atom": 40, "magnetic_order": "ferromagnetic", "kind_of_order_is_decided_in_this_method": false}, "notes_on_the_results": {"notes": ["The free electrons' plasma energy is 3.80 eV (3.7 across c and 4.0 along c). The mean ε₁ first rises through zero at 0.69 eV, but with an ε₂ of 36 that is too damped to count as a plasmon. The lowest zero that is sharp, or has little loss, is the plasmon at 11.51 eV.", "Up to 8 eV, the mean ε₂ of the transitions between bands has local peaks of 41 at 1.0 eV and 7.9 at 4.6 eV. It is already over 1 at 0.3 eV, the lowest energy that is looked at, so no onset is given. A clear window, in which it stays under 1 just above the plasmon, is looked for only where the plasmon lies under 5 eV.", "Between 0.5 and 5 eV, a small sphere of it in water absorbs with its most prominent peak at 4.19 eV, where its cross-section for each volume is 57 μm² per μm³ and ε is −1.5 + 6.6i for the polarisation that absorbs most. The sphere's plasmon needs ε₁ near −3.5 and a small ε₂.", "From 3.98 eV to 5.34 eV, ε₁ is negative for one polarisation and positive for another, and that is the widest of several such stretches. But to count as hyperbolic it has to be larger in size than ε₂ in both, and no such range is 0.05 eV wide. Within that stretch it comes nearest at 4.96 eV, where ε is −2.1 + 6.9i across c and 2.2 + 7.1i along c.", "The remaining notes are on the crystal's structure and ground state.", "The magnetic order is undecided, since the lowest states are too close to rank with confidence. DFT often gives a metal weak moments that the real one lacks, so this one's may not be real."]}, "run_times": {"this_property": ["r²SCAN single point with independent-particle optics (6 atoms, 484 k-points, 242-point k-mesh for the optics, 126 bands, k·p interpolation between the k-points, spin-polarised): 2.4 min on 4 vCPUs (AMD EPYC)."]}}